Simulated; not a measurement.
{"formula": "LaTe2", "space_group": "Pma2", "property": "electric field gradients and quadrupole couplings", "method": {"name": "r²SCAN+rVV10", "program": "dft", "known_error": "These runs use's own PAW data, which differ from the ground state's."}, "notes": ["The gradients are for atoms at rest. Vzz is the tensor's principal value of largest size. A coupling is the size of eQVzz/h, for the isotope's tabulated quadrupole moment Q (Stone, IAEA, INDC(NDS)-0833, 2021). A site's number counts its element's sites in the structure's order.", "Spin–orbit coupling is left out, which can move the gradients at and beside Te. In our tests it moved some heavy elements' by next to nothing, and Bi's in Bi₂Se₃ by over half.", "The remaining notes are on the crystal's structure and ground state.", "A measured crystal that otherwise matches it is reported with a distortion to a lower symmetry, which the calculated one lacks."], "caution": "Some of these results are doubtful; see the notes after them.", "values": {"sites": {"La1": {"Vzz_1e21_V_per_m2": -2.48, "asymmetry": 0.53, "Vzz_axis": "along c (towards a neighbouring Te)", "isotope": "139La", "quadrupole_coupling_size_MHz": 12.4, "highest_NQR_line_MHz": 2.57}, "La2": {"Vzz_1e21_V_per_m2": -4.18, "asymmetry": 0.42, "Vzz_axis": "at 57° to its shortest bond (to Te)", "isotope": "139La", "quadrupole_coupling_size_MHz": 20.8, "highest_NQR_line_MHz": 4.38}, "Te1": {"Vzz_1e21_V_per_m2": -8.2, "asymmetry": 0.5}, "Te2": {"Vzz_1e21_V_per_m2": 59.4, "asymmetry": 0.13}, "Te3": {"Vzz_1e21_V_per_m2": -8.86, "asymmetry": 0.06}, "Te4": {"Vzz_1e21_V_per_m2": -30.3, "asymmetry": 0.34}}}, "structure": {"cell": {"a": 9.174, "b": 4.558, "c": 9.192}, "sites": [["La", "2a", 0, 0, 0], ["La", "2c", 0.25, 0.4763, 0.453], ["Te", "2a", 0, 0, 0.36], ["Te", "2b", 0, 0.5, 0.7277], ["Te", "2c", 0.25, 0.4941, 0.0931], ["Te", "2c", 0.25, 0.9426, 0.7263]], "relaxed_in": "r²SCAN+rVV10", "starting_structure": "a measured one from the Crystallography Open Database"}, "ground_state": {"method": "r²SCAN+rVV10", "program": "dft", "energy_above_hull_meV_per_atom": 0, "magnetic_order": "none"}, "notes_on_the_results": {"notes": ["At Te1, Te2, Te3 and Te4, a coarser mesh of k-points may change the gradient by up to a quarter, or by 0.04 × 10²¹ V/m² where it is small.", "The remaining notes are on the crystal's structure and ground state.", "The crystal's relaxation began in space group Pc with 24 atoms in the primitive cell, and ended within 0.03 Å of the higher symmetry of space group Pma2.", "The ground state's bands, in r²SCAN+rVV10, touch or overlap only slightly, and that functional can close a real gap."]}, "run_times": {"this_property": ["r²SCAN+rVV10 single point with electric field gradients (12 atoms, 500 k-points): 4.6 min on 4 vCPUs (Intel Xeon).", "r²SCAN+rVV10 single point with electric field gradients on a coarser k-mesh as a check (12 atoms, 224 k-points): 83 s on 4 vCPUs (Intel Xeon).", "Together these used 24 vCPU-minutes."]}}